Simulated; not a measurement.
{"formula": "CsHgCl3", "space_group": "P3_2", "property": "electric field gradients and quadrupole couplings", "method": {"name": "r²SCAN+rVV10", "program": "dft", "known_error": "These runs use's own PAW data, which differ from the ground state's."}, "notes": ["The gradients are for atoms at rest. Vzz is the tensor's principal value of largest size. A coupling is the size of eQVzz/h, for the isotope's tabulated quadrupole moment Q (Stone, IAEA, INDC(NDS)-0833, 2021). A site's number counts its element's sites in the structure's order.", "Spin–orbit coupling is left out, which can move the gradients at and beside Hg. In our tests it moved some heavy elements' by next to nothing, and Bi's in Bi₂Se₃ by over half.", "The remaining notes are on the crystal's structure and ground state.", "The gap of a halide in r²SCAN+rVV10 is typically 25 to 35% too narrow, by our tests."], "structure": {"cell": {"a": 13.122, "c": 9.302}, "sites": [["Cs", "3a", 0.1014, 0.2234, 0], ["Cs", "3a", 0.1073, 0.5573, 0.6495], ["Cs", "3a", 0.4371, 0.2155, 0.6407], ["Hg", "3a", 0.1098, 0.5563, 0.1511], ["Hg", "3a", 0.1119, 0.8885, 0.8198], ["Hg", "3a", 0.4463, 0.222, 0.1513], ["Cl", "3a", 0.1019, 0.0446, 0.6923], ["Cl", "3a", 0.1073, 0.3872, 0.318], ["Cl", "3a", 0.1229, 0.7586, 0.9961], ["Cl", "3a", 0.2657, 0.5729, 0.9962], ["Cl", "3a", 0.2842, 0.223, 0.3315], ["Cl", "3a", 0.2976, 0.0809, 0.9913], ["Cl", "3a", 0.4187, 0.3967, 0.9769], ["Cl", "3a", 0.469, 0.0613, 0.3054], ["Cl", "3a", 0.6127, 0.3863, 0.266]], "relaxed_in": "r²SCAN+rVV10", "starting_structure": "a calculated one from the Materials Project"}, "values": {"sites": {"Cs1": {"Vzz_1e21_V_per_m2": 2.2, "asymmetry": 0.27, "isotope": "133Cs", "quadrupole_coupling_size_MHz": 0.183, "highest_NQR_line_MHz": 0.039}, "Cs2": {"Vzz_1e21_V_per_m2": 1.37, "asymmetry": 0.67, "isotope": "133Cs", "quadrupole_coupling_size_MHz": 0.114, "highest_NQR_line_MHz": 0.023}, "Cs3": {"Vzz_1e21_V_per_m2": 3.41, "asymmetry": 0.48, "isotope": "133Cs", "quadrupole_coupling_size_MHz": 0.283, "highest_NQR_line_MHz": 0.059}, "Hg1": {"Vzz_1e21_V_per_m2": -31.8, "asymmetry": 0.1, "Vzz_axis": "towards a neighbouring Cl", "isotope": "201Hg", "quadrupole_coupling_size_MHz": 298, "highest_NQR_line_MHz": 149}, "Hg2": {"Vzz_1e21_V_per_m2": -30.9, "asymmetry": 0.01, "Vzz_axis": "towards a neighbouring Cl", "isotope": "201Hg", "quadrupole_coupling_size_MHz": 289, "highest_NQR_line_MHz": 144}, "Hg3": {"Vzz_1e21_V_per_m2": -32.4, "asymmetry": 0.1, "Vzz_axis": "towards a neighbouring Cl", "isotope": "201Hg", "quadrupole_coupling_size_MHz": 303, "highest_NQR_line_MHz": 152}, "Cl1": {"Vzz_1e21_V_per_m2": 19.1, "asymmetry": 0.06, "isotope": "35Cl", "quadrupole_coupling_size_MHz": 37.7, "highest_NQR_line_MHz": 18.9}, "Cl2": {"Vzz_1e21_V_per_m2": 12.2, "asymmetry": 0.03, "isotope": "35Cl", "quadrupole_coupling_size_MHz": 24.1, "highest_NQR_line_MHz": 12.0}, "Cl3": {"Vzz_1e21_V_per_m2": 19.4, "asymmetry": 0.04, "isotope": "35Cl", "quadrupole_coupling_size_MHz": 38.4, "highest_NQR_line_MHz": 19.2}, "Cl4": {"Vzz_1e21_V_per_m2": 19.4, "asymmetry": 0.02, "isotope": "35Cl", "quadrupole_coupling_size_MHz": 38.3, "highest_NQR_line_MHz": 19.1}, "Cl5": {"Vzz_1e21_V_per_m2": 12.1, "asymmetry": 0.08, "isotope": "35Cl", "quadrupole_coupling_size_MHz": 23.9, "highest_NQR_line_MHz": 11.9}, "Cl6": {"Vzz_1e21_V_per_m2": 19.7, "asymmetry": 0.04, "isotope": "35Cl", "quadrupole_coupling_size_MHz": 39.0, "highest_NQR_line_MHz": 19.5}, "Cl7": {"Vzz_1e21_V_per_m2": 19.3, "asymmetry": 0.06, "isotope": "35Cl", "quadrupole_coupling_size_MHz": 38.1, "highest_NQR_line_MHz": 19.1}, "Cl8": {"Vzz_1e21_V_per_m2": 12.1, "asymmetry": 0.12, "isotope": "35Cl", "quadrupole_coupling_size_MHz": 23.9, "highest_NQR_line_MHz": 12.0}, "Cl9": {"Vzz_1e21_V_per_m2": 19.3, "asymmetry": 0.04, "isotope": "35Cl", "quadrupole_coupling_size_MHz": 38.1, "highest_NQR_line_MHz": 19.1}}}, "ground_state": {"method": "r²SCAN+rVV10", "program": "dft", "energy_above_hull_meV_per_atom": 0, "magnetic_order": "none"}, "notes_on_the_results": {"notes": ["We haven't compared a gradient at Hg1, Hg2 and Hg3 with measurement, so the known error doesn't cover it."]}, "run_times": {"this_property": ["r²SCAN+rVV10 single point with electric field gradients (45 atoms, 36 k-points): 78 s on 4 vCPUs (Intel Xeon)."]}}